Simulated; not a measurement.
{"formula": "ZrMoZn4", "space_group": "F-43m", "property": "electric field gradients and quadrupole couplings", "method": {"name": "r²SCAN", "program": "dft", "known_error": "In our tests on 74 crystals, 83 quadrupole couplings of various elements lay typically 10% from the measured ones, and within 25% four times in five, though small ones can be far off."}, "notes": ["The gradients are for atoms at rest. Vzz is the tensor's principal value of largest size. A coupling is the size of eQVzz/h, for the isotope's tabulated quadrupole moment Q (Stone, IAEA, INDC(NDS)-0833, 2021)."], "values": {"sites": {"Zr": {"Vzz_1e21_V_per_m2": 0.0}, "Mo": {"Vzz_1e21_V_per_m2": 0.0}, "Zn": {"Vzz_1e21_V_per_m2": 5.21, "asymmetry": 0.0, "Vzz_axis": "along ⟨111⟩", "isotope": "67Zn", "quadrupole_coupling_size_MHz": 15.4, "highest_NQR_line_MHz": 4.61}}}, "structure": {"cell": {"a": 7.103}, "sites": [["Zr", "4a", 0, 0, 0], ["Mo", "4c", 0.25, 0.25, 0.25], ["Zn", "16e", 0.6242, 0.6242, 0.6242]], "relaxed_in": "r²SCAN", "starting_structure": "a calculated one from the Alexandria database"}, "ground_state": {"method": "r²SCAN", "program": "dft", "energy_above_hull_meV_per_atom": 6, "magnetic_order": "none"}, "notes_on_the_results": {"notes": ["Among the atoms of Zn, Vzz lies along 4 different directions."]}, "run_times": {"this_property": ["r²SCAN single point with electric field gradients, 2 runs (6 atoms): 15 s (13×13×13 k-mesh) and 22 s (16×16×16 k-mesh) on 4 vCPUs (AMD EPYC)."]}}